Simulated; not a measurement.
{"formula": "Ga5As2PS3", "space_group": "Pmm2", "property": "refractive index and optical absorption", "method": {"name": "r²SCAN by independent particles, moved to HSE06's gap, without excitons, local fields, phonons or spin–orbit coupling", "program": "dft", "known_error": "In our tests on 54 crystals with direct gaps over 1.2 eV, it missed the refractive index measured below the gap by 3% on average, while Abbe numbers were about a quarter too high, and absorption near the edge was often only half the measured."}, "notes": ["The onsets share the error of HSE06's gap. In our tests on 150 semiconductors to which it gave 1 to 4 eV, HSE06 missed the measured gap by 0.3 eV on average, and was up to about 1 eV too narrow in ionic ones.", "The remaining notes are on the crystal's structure and ground state.", "The gap in r²SCAN is typically 20 to 30% too narrow, by our tests."], "caution": "Some of these results are doubtful; see the notes after them.", "structure": {"cell": {"a": 3.853, "b": 11.556, "c": 5.521}, "sites": [["Ga", "1a", 0, 0, 0], ["Ga", "2g", 0, 0.3448, 0.0127], ["Ga", "2h", 0.5, 0.1686, 0.4881], ["As", "2g", 0, 0.174, 0.7508], ["P", "1c", 0.5, 0, 0.2465], ["S", "1b", 0, 0.5, 0.7801], ["S", "2h", 0.5, 0.3373, 0.2628]], "relaxed_in": "r²SCAN", "starting_structure": "a calculated one, made by putting other elements into a structure from the Materials Project or the Crystallography Open Database and relaxing it with the learned potential PET-OMat"}, "values": {"refractive_index_at_long_wavelengths": 2.73, "electronic_permittivity": 7.46, "refractive_index_at_589_nm": 3.01, "refractive_index_at_589_nm_by_polarisation": {"along a": 3.05, "along b": 2.98, "along c": 3.0}, "birefringence_at_long_wavelengths": 0.014, "birefringence_at_589_nm": 0.072, "abbe_number": null, "onset_of_direct_absorption_at_1_per_μm_eV": 2.36, "onset_above_band_gap_eV": 0.29, "onset_of_direct_absorption_at_10_per_μm_eV": 3.21, "direct_absorption_at_589_nm_per_μm": 0.32, "efficiency_of_an_ideal_solar_cell_0.5_μm_thick_by_direct_absorption_percent": 15.5}, "ground_state": {"method": "r²SCAN", "program": "dft", "energy_above_hull_meV_per_atom": 17, "magnetic_order": "none"}, "notes_on_the_results": {"notes": ["Every transition is moved up by 0.44 eV, which makes the least direct gap 2.07 eV, as in HSE06. That is also its band gap, to within 0.02 eV.", "The transition across r²SCAN's least direct gap, at Γ, is allowed: its Kane energy 2|p|²/m is 2.07 eV, as a mean over polarisations (6.2 along a, 0.00 along b and 0.00 along c).", "Some polarisation reaches 1 per μm at 2.11 eV, and at 2.49 eV all of them do, a spread of 0.39 eV. By axis, it is first reached at 2.11 eV along a, 2.49 eV along b and 2.49 eV along c.", "Up to 9 eV, the mean ε₂, smoothed, has a peak of 16 at 5.7 eV.", "Light of 589 nm lies above the direct gap, so the index there is the real part of a complex one, which we haven't tested and which can change fast with the wavelength. The mean index rises by 0.2423 from 656 to 486 nm, for an Abbe number of 8.3, which doesn't count, since the crystal absorbs at or near those wavelengths.", "Sunlight (AM1.5G) offers 13.2 mA/cm² above the band gap of 2.06 eV, of which a film 500 nm thick on a mirror, with no reflection at its front, absorbs 9.6. With only the radiative loss of a perfect absorber with that gap, a film's efficiency would be 15.5%."]}, "run_times": {"this_property": ["HSE06 single point with band energies (11 atoms, 32 k-points, bands at 6 k-points): 28 s on 16 vCPUs (AMD EPYC).", "r²SCAN single point with independent-particle optics, 2 runs (11 atoms, 72 k-points): 26 s (1 k-point for the optics, 19 empty bands) and 3.2 min (47 empty bands) on 4 vCPUs (AMD EPYC).", "Together these used 22 vCPU-minutes."]}}